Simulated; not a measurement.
{"formula": "Zr2PdPtGa2", "space_group": "P-6m2", "property": "magnetic ground state among collinear orders", "method": {"name": "r²SCAN", "program": "dft", "known_error": "On metals with no moment on V to Ni or in an f shell in our tests, it told rightly whether a magnet has a net moment or is an antiferromagnet in 4 of 7, gave moments to 7 of 18 that have no magnetic order, and made weak magnets' moments several times too large. Its competing phases and elements may have used any of our builds. Put on one zero, their energies agreed within 0.13 meV per atom in nine of ten, but about one magnetic run in fifty ended in another state."}, "notes": ["The moments are spins alone, and a site's is that within a sphere whose radius is about 0.4 of its atom's shortest bond.", "The values with spin–orbit coupling rest on a further run, with no atom moved and the spins started along c. All the others leave it out."], "caution": "Some of these results are doubtful; see the notes after them.", "structure": {"cell": {"a": 4.466, "c": 5.957}, "sites": [["Zr", "2g", 0, 0, 0.2526], ["Pd", "1c", "1/3", "2/3", 0], ["Pt", "1f", "2/3", "1/3", 0.5], ["Ga", "1d", "1/3", "2/3", 0.5], ["Ga", "1e", "2/3", "1/3", 0]], "relaxed_in": "r²SCAN", "starting_structure": "a calculated one from the Open Quantum Materials Database"}, "values": {"magnetic_order": "antiferromagnetic", "kind_of_order_is_decided_in_this_method": true, "net_moment_μB_per_formula_unit": 0.0, "site_moments_μB": {"Zr": [0.21, -0.21]}, "with_spin_orbit": {"sizes_of_spin_moments_μB": {"Zr": 0.2}}, "without_it_on_the_same_k_points": {"sizes_of_spin_moments_μB": {"Zr": 0.21}}, "list_of_orders": [{"order": "the ground state's order (spins opposed in half of the Zr–Zr pairs at 3.06 Å and 2/3 at 4.43 Å)", "energy_meV_per_magnetic_atom": -1.9}, {"order": "spins opposed in none of the Zr–Zr pairs at 3.06 Å and 2/3 at 4.43 Å", "energy_meV_per_magnetic_atom": -0.2}, {"order": "parallel spins", "energy_meV_per_magnetic_atom": 0}, {"order": "spins opposed in half of the Zr–Zr pairs at 3.06 Å and none at 4.43 Å", "energy_meV_per_magnetic_atom": 2.7}]}, "ground_state": {"method": "r²SCAN", "program": "dft", "energy_above_hull_meV_per_atom": 65}, "notes_on_the_results": {"notes": ["By their coarse meshes of k-points, the list's energies can be several meV off.", "Spins are parallel out to 2.95 Å, and opposed in all of the Zr–Zr pairs at 3.01 Å. The spins form (101) layers 1.6 Å apart, two up and two down. DFT often gives a metal weak moments that the real one lacks, so this one's may not be real.", "This is the lowest state found from nine collinear starts. The list's distances and energies, per Zr, are from rougher runs with fewer k-points, on the structure relaxed from parallel spins. With the two compared states relaxed and with the full k-points, this state lies 14.9 meV per Zr below parallel spins. The list leaves out the state without moments, which lies at +12.8.", "This order ends lower than in the list, after a relaxation that strains the crystal by up to 2.5%."]}}